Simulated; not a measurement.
{"formula": "Ag2ZrSn", "space_group": "P4/mmm", "property": "electric field gradients and quadrupole couplings", "method": {"name": "r²SCAN", "program": "dft", "known_error": "In our tests on 74 crystals, 83 quadrupole couplings of various elements lay typically 10% from the measured ones, and within 25% four times in five, though small ones can be far off."}, "notes": ["The gradients are for atoms at rest. Vzz is the tensor's principal value of largest size. A coupling is the size of eQVzz/h, for the isotope's tabulated quadrupole moment Q (Stone, IAEA, INDC(NDS)-0833, 2021).", "Spin–orbit coupling is left out, which can move the gradients at and beside Sn. In our tests it moved some heavy elements' by next to nothing, and Bi's in Bi₂Se₃ by over half."], "caution": "Some of these results are doubtful; see the notes after them.", "structure": {"cell": {"a": 4.147, "c": 4.659}, "sites": [["Ag", "2e", 0, 0.5, 0.5], ["Zr", "1a", 0, 0, 0], ["Sn", "1c", 0.5, 0.5, 0]], "relaxed_in": "r²SCAN", "starting_structure": "a calculated one from the Alexandria database"}, "values": {"sites": {"Ag": {"Vzz_1e21_V_per_m2": 4.09, "asymmetry": 0.03}, "Zr": {"Vzz_1e21_V_per_m2": 3.35, "asymmetry": 0.0, "Vzz_axis": "along c", "isotope": "91Zr", "quadrupole_coupling_size_MHz": 14.3, "highest_NQR_line_MHz": 4.28}, "Sn": {"Vzz_1e21_V_per_m2": 27.1, "asymmetry": 0.0}}}, "ground_state": {"method": "r²SCAN", "program": "dft", "energy_above_hull_meV_per_atom": 98, "magnetic_order": "none"}, "notes_on_the_results": {"notes": ["At Ag and Sn, a coarser mesh of k-points may change the gradient by up to a quarter, or by 0.04 × 10²¹ V/m² where it is small."]}, "run_times": {"this_property": ["r²SCAN single point with electric field gradients (4 atoms, 12,274 k-points): 17 s on 16 vCPUs (AMD EPYC).", "r²SCAN single point with electric field gradients (4 atoms, 4,704 k-points): 25 s on 4 vCPUs (AMD EPYC).", "Together these used 6.2 vCPU-minutes."]}}